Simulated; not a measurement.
{"formula": "Y4RuCu2Zn", "space_group": "R-3m", "property": "orbital make-up of the electronic states", "method": {"name": "r²SCAN, with Löwdin's projections of the states", "program": "our DFT code", "known_error": "In our tests on 61 crystals, our DFT code and VASP agreed within 0.05 eV on a centre and 1 point on a share nine times in ten, but another choice of orbitals often changes a share by 10 to 60% of itself, and typically moves a centre by 0.1 eV, or by 0.3 for an early metal's d and 0.7 for a metal's p."}, "notes": ["Our DFT code projects the states on free atoms' orbitals, made orthogonal by Löwdin's method, and our own script averages over energy, so counts and shares are approximate.", "A shell's centre is the mean energy of the middle 80% of its filled states, over all its element's atoms, and its marks are the means around their 10% and 90% points. Its count includes its share of the bonds, so a formally empty shell has one too.", "In our tests against measurement (in arXiv:1505.05245 and arXiv:2007.11150), r²SCAN put the d states of Zn and Cd 1.6 to 3.2 eV too high.", "Energies are from the Fermi level, and states are counted down to −12 eV, or −17 for Y 4d and Zn 3d. A shell may have gaps between its marks, so its centre is a mean and needn't be a level. Weight in a distant band can pull a mark far out, and the centre too.", "Densities of states are of both spins, and are converged to about 5%, except beside narrow peaks and in dips. Those at the Fermi level are averaged over about 0.1 eV, so beside a steep edge they take in its tail.", "The rest of the states lies in shells that aren't named, such as most elements' outer s, or in no orbital, as between the atoms. Most metals' empty p shells aren't projected on, so their neighbours' counts and shares take in part of that weight.", "The d shell of Y is wide enough to take in part of the neighbours' states, so its weight in the filled states and at the Fermi level can be too high."], "values": {"filled_shells": {"Y 4d": {"electrons_per_atom": 2.3, "centre_eV": -1.9, "lower_mark_eV": -3.9, "upper_mark_eV": -0.3}, "Ru 4d": {"electrons_per_atom": 7.6, "centre_eV": -1.71, "lower_mark_eV": -2.8, "upper_mark_eV": -1.0}, "Cu 3d": {"electrons_per_atom": 9.7, "centre_eV": -3.08, "lower_mark_eV": -3.3, "upper_mark_eV": -2.5}, "Zn 3d": {"electrons_per_atom": 9.9, "centre_eV": -7.24, "lower_mark_eV": -7.3, "upper_mark_eV": -7.2}}, "states_at_the_fermi_level_per_eV_per_atom": 0.66, "mean_states_per_eV_per_atom_in_ranges_from_the_fermi_level": {"−1.5 to 0 eV": 0.66, "−0.3 to 0 eV": 0.63, "0 to 0.3 eV": 0.64, "0 to 1.5 eV": 0.57}, "shares_at_the_fermi_level_percent": {"Y 4d": 58, "Ru 4d": 8, "Cu 3d": 5, "the rest": 28}, "states_at_the_fermi_level_per_eV_per_atom_of_its_element": {"Y 4d": 0.77, "Ru 4d": 0.43, "Cu 3d": 0.14, "Zn 3d": 0.014}}, "structure": {"cell": {"a": 4.917, "c": 23.98}, "sites": [["Y", "6c", 0, 0, 0.1205], ["Y", "6c", 0, 0, 0.3712], ["Ru", "3a", 0, 0, 0], ["Cu", "6c", 0, 0, 0.2476], ["Zn", "3b", 0, 0, 0.5]], "relaxed_in": "r²SCAN", "starting_structure": "a calculated one from the Alexandria database"}, "ground_state": {"method": "r²SCAN", "program": "our DFT code", "energy_above_hull_meV_per_atom": 10, "magnetic_order": "none"}, "notes_on_the_results": {"notes": ["Within 1.5 eV of the Fermi level the density of states, per eV and atom and averaged over about 0.1 eV, is highest (1.36) at the lower end of that range. Within 1.5 eV of the Fermi level it is lowest (0.40) at +1.10 eV."]}, "run_times": {"this_property": ["Our DFT code, r²SCAN single point with density of states (8 atoms, 9×9×9 k-mesh, 16×16×16 k-mesh for the density of states): 30 s on 16 vCPUs (AMD EPYC)."]}}